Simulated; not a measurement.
{"material": "amorphous Hf₃₃La₃₀Al₂₉Si₈ oxide", "family": "amorphous high-κ oxides", "design": {"base": "Hf", "second": "Al", "second_percent": 29, "third": "Si", "third_percent": 8, "fourth": "La", "fourth_percent": 30, "nitrogen": 0}, "nominal_atomic_percent": {"Al": 10.72, "Hf": 12.2, "La": 11.09, "O": 63.03, "Si": 2.96}, "method": "One cell of this glass, which learned potentials quenched from the melt and DFT then relaxed. One cell's values scatter about the glass's. Springs kept the hot anions from pairing. So fast a quench leaves more disorder than a real glass has, and the composition may really crystallise or unmix. VASP then calculated the cells in r²SCAN+rVV10 at one k-point, without spin. A learned potential proposes how the ions follow a strain or a field, and directions in which it slides are pinned. That can leave one cell's modulus a fifth too high. The moduli are Voigt's averages, an upper bound. Neighbours are counted within 1.32 times the cation's usual distance to its three nearest anions, and their means are over the cations. The mean bond length averages each kind of bond's median. The formation energy is from the elements' crystals and molecules, with no correction. The electrons' responses are plain r²SCAN's. The spectrum is of independent electrons on a finer mesh, with the empty bands raised by HSE06's shift. Tauc's line is fitted where α is 30,000 to 200,000 per cm, and no gap is given where it ends well below the cells' lowest transitions. The index is at 633 nm, from ε∞ in a finite field, with that spectrum's dispersion.", "check_against_measurements": {"summary": "Against measurements on dense films and bulk glasses of oxides and oxynitrides, this method's mean error, and its root-mean-square error in a change, were: density 1% low and 5% (45 cases); Young's modulus 18% low and 21% (29 cases); index 1% high and 3% (34 cases); dielectric constant κ 3% low and 37% (76 cases); Tauc gap 13% low and 23% (31 cases, and 1 with no value). Over amorphous materials of all sorts, they were 1% high and 2% for 50 bond lengths, and 1% high and 13% for 53 coordination numbers. No formation energy or thermal conductivity was compared.", "properties": {"density": {"bar": "met", "least_change_taken_as_resolved": "12%"}, "Young's modulus": {"bar": "missed, with an error in a change of 21% (23% among films), against a bar of 11% and 64% for predicting no change", "least_change_taken_as_resolved": "26%"}, "refractive index": {"bar": "missed, with an error in a change of 4.1% among films, against a bar of 3.5% and 19% for predicting no change", "least_change_taken_as_resolved": "7%"}, "dielectric constant κ": {"bar": "missed, with an error in a change of 37% (45% among films), against a bar of 15% and 90% for predicting no change", "least_change_taken_as_resolved": "57%"}, "Tauc gap": {"bar": "missed, with an error in a change of 23%, against a bar of 9% and 39% for predicting no change", "least_change_taken_as_resolved": "26%"}, "mean bond length": {"bar": "missed, with an error in a change of 2.7% among films, against a bar of 2% and 22% for predicting no change", "least_change_taken_as_resolved": "4%"}, "mean coordination number": {"bar": "missed, with an error in a change of 13% (15% among films), against a bar of 10% and 69% for predicting no change", "least_change_taken_as_resolved": "17%"}}}, "known_limit": "In the comparison with measurements, five of nine films with much La or Zr had a calculated κ of 1.6 to 1.8 times the measured one, though two of LaLuO₃ had a third too little. So a rise in κ that comes from adding either may not be real.", "atoms_in_the_cell": {"Al": 11, "Hf": 13, "La": 11, "O": 65, "Si": 3}, "density_g_per_cm3": 6.284, "youngs_modulus_gpa": 108.515, "mean_coordination": 5.684, "mean_bond_length_angstrom": 2.152, "formation_energy_ev_per_atom": -3.567, "static_dielectric_constant": 16.566, "refractive_index": 1.916, "tauc_gap_ev": 5.923, "bulk_modulus_gpa": 97.21, "shear_modulus_gpa": 41.294, "electronic_dielectric_constant": 3.586, "hse06_gap_between_levels_at_gamma_ev": 5.517, "failures": [], "structure_from_the_learned_potential": {"cubic_cell_side_angstrom": 11.208, "positions_angstrom": {"Al": [[2.506, 1.723, 7.653], [7.104, 0.82, 5.723], [3.235, 7.637, 9.095], [0.684, 8.186, 11.087], [5.963, 8.714, 9.846], [8.592, 8.639, 0.001], [10.732, 5.313, 0.017], [3.936, 7.558, 2.975], [5.881, 2.617, 0.178], [7.93, 8.763, 7.419], [8.223, 4.107, 1.856]], "Hf": [[4.496, 2.124, 5.215], [2.887, 10.743, 10.312], [10.444, 10.874, 0.309], [1.94, 0.246, 4.423], [8.942, 6.805, 3.122], [2.67, 3.612, 10.744], [7.831, 0.437, 9.341], [2.433, 8.302, 5.755], [8.225, 3.928, 4.826], [2.579, 4.949, 7.397], [6.334, 9.455, 4.504], [0.235, 2.669, 5.807], [3.384, 1.306, 1.732]], "La": [[10.531, 6.361, 6.659], [10.436, 2.627, 9.286], [9.937, 9.966, 4.505], [11.054, 2.302, 2.283], [2.56, 4.808, 3.054], [0.211, 10.326, 8.112], [7.604, 0.656, 1.927], [6.256, 3.429, 8.09], [5.282, 5.941, 5.411], [4.725, 10.464, 7.381], [5.435, 5.782, 0.232]], "O": [[8.529, 7.101, 7.877], [7.884, 11.029, 4.491], [7.016, 5.252, 9.272], [0.542, 6.601, 0.444], [6.331, 9.237, 0.259], [2.294, 3.01, 1.568], [2.625, 6.239, 5.704], [4.544, 4.865, 7.278], [6.606, 2.425, 5.204], [0.573, 1.536, 7.605], [4.417, 8.143, 1.456], [0.901, 10.97, 10.421], [1.559, 0.595, 2.435], [0.717, 3.525, 4.056], [6.502, 8.701, 6.367], [1.275, 9.484, 4.021], [7.959, 8.23, 4.098], [4.086, 3.917, 4.65], [3.459, 8.306, 7.456], [10.092, 1.64, 0.263], [9.549, 5.572, 4.811], [9.878, 11.103, 2.29], [2.327, 1.922, 5.8], [7.631, 7.493, 10.24], [9.657, 5.609, 9.761], [4.603, 5.986, 3.073], [10.77, 7.749, 3.425], [4.382, 1.797, 7.213], [7.018, 3.867, 0.672], [4.857, 7.323, 9.741], [7.139, 9.587, 8.799], [3.302, 5.192, 0.565], [7.612, 5.211, 3.125], [9.774, 4.793, 1.427], [2.084, 8.662, 10.042], [9.37, 9.539, 6.797], [5.944, 10.122, 2.586], [8.699, 7.703, 1.441], [0.037, 0.774, 4.851], [7.07, 0.658, 7.449], [8.47, 10.44, 0.056], [9.46, 2.83, 5.917], [3.709, 1.033, 3.745], [8.23, 2.418, 9.028], [0.587, 4.401, 6.9], [9.805, 0.21, 9.243], [2.47, 3.246, 8.628], [5.55, 11.201, 5.305], [8.584, 2.735, 2.936], [2.178, 7.367, 3.036], [2.789, 10.328, 5.858], [3.942, 10.611, 0.967], [5.276, 2.0, 1.713], [10.316, 8.852, 10.532], [4.479, 8.387, 4.436], [3.075, 1.504, 10.881], [4.844, 3.562, 10.326], [0.602, 3.955, 10.758], [7.138, 4.825, 6.181], [0.645, 8.276, 6.56], [6.66, 1.156, 10.817], [2.298, 6.166, 8.834], [0.787, 9.143, 1.401], [2.653, 0.109, 8.405], [4.582, 9.877, 9.605]], "Si": [[8.224, 6.28, 9.292], [0.93, 8.401, 2.826], [5.155, 9.557, 1.284]]}}, "structure_relaxed_by_dft": {"cubic_cell_side_angstrom": 11.167, "positions_angstrom": {"Al": [[2.517, 1.759, 7.65], [7.106, 0.823, 5.7], [3.2, 7.623, 9.005], [0.659, 8.155, 10.968], [5.916, 8.624, 9.77], [8.441, 8.641, 0.01], [10.667, 5.315, 0.038], [3.964, 7.524, 2.924], [5.862, 2.58, 0.203], [7.874, 8.677, 7.368], [8.177, 4.113, 1.893]], "Hf": [[4.49, 2.093, 5.207], [2.853, 10.708, 10.271], [10.432, 10.751, 0.367], [1.896, 0.255, 4.412], [8.928, 6.753, 3.082], [2.681, 3.622, 10.736], [7.791, 0.413, 9.314], [2.456, 8.295, 5.658], [8.21, 3.915, 4.831], [2.554, 4.95, 7.342], [6.342, 9.432, 4.461], [0.201, 2.621, 5.819], [3.387, 1.295, 1.747]], "La": [[10.531, 6.393, 6.657], [10.361, 2.598, 9.29], [9.92, 9.853, 4.497], [11.112, 2.485, 2.063], [2.592, 4.797, 3.206], [0.223, 10.365, 7.976], [7.682, 0.698, 1.937], [6.22, 3.407, 8.046], [5.319, 6.028, 5.474], [4.72, 10.423, 7.358], [5.428, 5.75, 0.231]], "O": [[8.472, 7.02, 7.836], [7.874, 10.978, 4.476], [6.985, 5.182, 9.275], [0.554, 6.584, 0.404], [6.358, 9.203, 0.194], [2.391, 3.063, 1.617], [2.563, 6.205, 5.62], [4.52, 4.951, 7.318], [6.596, 2.42, 5.175], [0.61, 1.603, 7.647], [4.493, 8.097, 1.418], [0.872, 10.968, 10.368], [1.499, 0.662, 2.425], [0.706, 3.407, 4.047], [6.438, 8.605, 6.317], [1.328, 9.452, 3.925], [7.946, 8.176, 4.093], [4.1, 3.923, 4.741], [3.489, 8.245, 7.356], [9.928, 1.562, 0.301], [9.544, 5.548, 4.809], [9.851, 10.95, 2.324], [2.321, 1.931, 5.8], [7.57, 7.434, 10.189], [9.622, 5.555, 9.733], [4.629, 5.96, 3.11], [10.762, 7.7, 3.328], [4.371, 1.821, 7.214], [7.016, 3.815, 0.689], [4.809, 7.241, 9.66], [7.084, 9.516, 8.735], [3.277, 5.251, 0.501], [7.553, 5.195, 3.159], [9.695, 4.905, 1.483], [2.03, 8.662, 9.918], [9.319, 9.429, 6.765], [5.995, 10.09, 2.543], [8.583, 7.702, 1.445], [0.042, 0.605, 5.118], [7.021, 0.646, 7.422], [8.445, 10.441, 0.038], [9.39, 2.777, 5.947], [3.678, 1.02, 3.742], [8.16, 2.401, 9.035], [0.56, 4.377, 6.864], [9.751, 0.224, 9.111], [2.47, 3.286, 8.631], [5.541, 0.004, 5.275], [8.63, 2.759, 2.946], [2.209, 7.328, 2.939], [2.784, 10.308, 5.834], [3.95, 10.567, 0.957], [5.269, 1.992, 1.752], [10.217, 8.806, 10.511], [4.45, 8.398, 4.38], [3.021, 1.503, 10.868], [4.805, 3.531, 10.34], [0.527, 3.859, 10.906], [7.11, 4.801, 6.192], [0.646, 8.316, 6.446], [6.577, 1.109, 10.773], [2.165, 6.215, 8.711], [0.815, 9.126, 1.317], [2.668, 0.137, 8.376], [4.522, 9.772, 9.572]], "Si": [[8.184, 6.22, 9.262], [0.962, 8.363, 2.739], [5.194, 9.535, 1.244]]}}, "run_times": ["melt and quench on the learned potential PET-MAD-S 1.6, 6 runs (100 to 103 atoms): 5,113 to 9,048 s each on 4 vCPUs (AMD EPYC).", "r²SCAN+rVV10 relaxation in VASP, 6 runs (100 to 103 atoms): 342 to 4,093 s each on 16 vCPUs (AMD EPYC, Intel Xeon).", "r²SCAN response to a field in VASP, 4 runs (100 to 103 atoms): 1,158 to 3,073 s each on 16 vCPUs (AMD EPYC, Intel Xeon).", "r²SCAN+rVV10 force constants in VASP, 4 runs (100 to 103 atoms): 616 to 2,766 s each on 16 vCPUs (AMD EPYC, Intel Xeon).", "r²SCAN+rVV10 elastic constants in VASP, 6 runs (100 to 103 atoms): 1,207 to 3,903 s each on 16 vCPUs (AMD EPYC, Intel Xeon).", "HSE06 levels in VASP, 4 runs (100 to 103 atoms): 375 to 533 s each on 16 vCPUs (AMD EPYC).", "r²SCAN optical spectrum in VASP, 4 runs (100 to 103 atoms): 1,059 to 1,242 s each on 16 vCPUs (AMD EPYC)."]}